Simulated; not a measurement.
{"step": "CCHCHCO* → CHCHC* + CO*", "face": "Rh(111)", "about": "Part of a network of reactions for the thermal atomic layer deposition of Rh on itself. The slab was cut from the crystal at rev-vdW-DF2's lattice (a = 3.811 Å), and is 6.6 Å thick, with its lowest 50% of atoms held. In rev-vdW-DF2's tests of this slab with Cl, CO and an adatom, a finer k-mesh than the energies' moved an energy of adsorption by up to 0.01 eV (0.6%), a wider cell (where the site was the same) by 0.04 eV (2.1%), and more held layers by 0.06 eV (3.0%), where the percentages are of those energies' mean size. The clean slab has no moment in rev-vdW-DF2, but r²SCAN+rVV10 has a magnetic state that is 3 meV an atom lower, which isn't used.", "method": "Plane-wave PAW DFT in our DFT code. rev-vdW-DF2 made the structures and vibrations, from starts that learned potentials proposed, and r²SCAN+rVV10, optB88-vdW and RPBE are single points on those structures. optB88-vdW is close kin to rev-vdW-DF2, so their agreement shows little, and RPBE has no dispersion, so it binds large fragments too weakly. A star marks what is adsorbed. Each fragment is alone in its cell on a clean face, where a film that grows is crowded and rough. Energies are electronic, with no zero-point energy unless they say so. The slab is Rh64, with its lowest 32 atoms held, in a cell of 1.01 nm² by 22.5 Å, with a dipole correction. Its k-mesh is 2×2 shifted for structures and 3×3 shifted for energies, which are extrapolated from a Gaussian smearing of 0.2 eV. Each energy had a search for lower electronic states. rev-vdW-DF2's also tested for a magnet, and the other methods have spin only where it found one. Wavenumbers are with the slab held still, so by the reduced mass the stretch of a bond to one of its atoms is too low, by up to about half where that atom is much the lighter. Reactants and products are each at their lowest found, and apart, from runs that aren't among those timed here. Atoms count as bonded within 1.22 times the sum of their covalent radii plus 0.1 Å, and hollows of different stacking aren't told apart.", "search": "The learned potential PET-MAD began 18 scans and 40 guesses with the bonds half made, and refined the lowest, which it also tried at 24 other places. Another learned potential climbed from 32 copies of the lowest tops. DFT tried 4 of the lowest paths, and a lower one may exist. Moves between sites and conformers are taken to be faster than the step. One calculator jumped between all these structures, which is the likely cause of any warning on its trajectory's energy.", "known_errors": ["Against 15 barriers of small molecules on Ru, Rh, Ir and NiAl, derived from measurements (three are those of functionals that match molecular beams, one of them RPBE), the mean absolute error was 0.41 eV (46% of the mean size) in rev-vdW-DF2, 0.50 (55%) in r²SCAN+rVV10, 0.35 (39%) in optB88-vdW and 0.16 (18%) in RPBE. On average rev-vdW-DF2 put the 7 from the gas 0.56 eV (77%) too low, the 5 splittings on the surface 0.29 eV (31%) too low and the 3 recombinations 0.28 eV (22%) too high. In rev-vdW-DF2, 29 differences between them of over 0.2 eV (0.87 on average) were 58% off, and 86% had the right sign. So rev-vdW-DF2 missed our pass mark (0.2 eV and 25%, with differences under 50% off and 85% right in sign). RPBE met it. Trends between faces are barely tested. No measured case had a halogen, a precursor or a large ligand, or was on Mo or a silicide.", "A random 162 steps were searched again on PET-MAD alone, about three times as hard and from another seed. In rev-vdW-DF2 its top was over 0.1 eV lower (about 14% of a typical barrier) in 24, and that much higher in 11. Only 10 of the lower ones were converged saddles that lead to the products, and those were at most 0.5 eV lower.", "As a test of the program alone, VASP made r²SCAN+rVV10 single points on the same structures for 1099 steps of smaller fragments without spin. Its barriers differed from our DFT code's by a mean 0.004 eV (0.6% of their mean size), and by at most 0.03."], "outcome": "The top is a saddle that was converged on DFT's forces, with a negative curvature along its mode. DFT relaxations from its two sides gave the structures before and after it. Those could stop at 0.05 eV/Å, so either may be a shelf and no true minimum.", "top_above_the_reactants_eV": {"rev-vdW-DF2": 0.87, "r²SCAN+rVV10": 0.92, "optB88-vdW": 0.87, "RPBE": 0.68, "range": "0.24 eV, 29% of their mean size (0.05 eV without RPBE)"}, "reaction_energy_eV": {"rev-vdW-DF2": -0.43, "r²SCAN+rVV10": -0.47, "optB88-vdW": -0.42, "RPBE": -0.56, "range": "0.14 eV, 30% of their mean size (0.05 eV without RPBE)", "signs": "agree"}, "rates": {"about": "By transition-state theory, at kT/h over the highest in free energy of the top and the two sides, with no tunnelling, diffusion or count of equivalent paths. Where two fragments meet, a constant is per site, and is to be multiplied by both coverages. The adsorbate's atoms vibrate harmonically on a rigid slab, with imaginary modes and those under 50 cm⁻¹ raised to that, which understates the entropy of what is loosely bound.", "°C": [200, 300, 400], "forward": {"rev-vdW-DF2_zero_point_change_to_the_top_eV": -0.05, "rev-vdW-DF2_prefactor_over_the_top_at_300_°C_per_s": "4.3e+13", "log10_rate_constant_per_s": {"rev-vdW-DF2": [4.9, 6.5, 7.6], "r²SCAN+rVV10": [4.3, 6.0, 7.2], "optB88-vdW": [4.9, 6.5, 7.6], "RPBE": [6.8, 8.1, 9.0], "range": [2.5, 2.1, 1.8], "range_without_RPBE": [0.6, 0.5, 0.4]}}, "backward": {"rev-vdW-DF2_zero_point_change_to_the_top_eV": 0.02, "rev-vdW-DF2_prefactor_over_the_top_at_300_°C_per_s": "8.9e+12", "log10_rate_constant_per_s": {"rev-vdW-DF2": [-1.1, 1.4, 3.1], "r²SCAN+rVV10": [-2.1, 0.6, 2.4], "optB88-vdW": [-1.0, 1.5, 3.2], "RPBE": [-0.4, 1.9, 3.5], "range": [1.7, 1.3, 1.1], "range_without_RPBE": [1.1, 0.9, 0.8]}}}, "in_rev-vdW-DF2": {"apart": {"CCHCHCO*": "C to 3 Rh (×2); C to 1 Rh (×2); O to 1 Rh", "CHCHC*": "C to 3 Rh; C to 1 Rh; C to 2 Rh", "CO*": "C to 3 Rh"}, "along_the_path": {"before": {"eV_against_the_top_on_the_structures_mesh": -0.84, "parting_C4–C6_Å": 1.44, "bonded": "C to 3 Rh (×2); C to 1 Rh (×2); O to 1 Rh"}, "top": {"eV_against_the_top_on_the_structures_mesh": 0.0, "parting_C4–C6_Å": 1.8, "bonded": "C to 3 Rh; C to 1 Rh (×2); C to 2 Rh"}, "after": {"eV_against_the_top_on_the_structures_mesh": -1.26, "parting_C4–C6_Å": 2.96, "bonded": "C to 3 Rh (×2); C to 1 Rh; C to 2 Rh"}}, "at_the_top": {"bonds_to_the_slab_Å": {"C1–Rh(s)": [1.94, 1.96, 2.1], "C2–Rh(s)": [2.16], "C4–Rh(s)": [2.18, 2.25], "C6–Rh(s)": [1.86]}, "own_bonds_Å": {"C1–C2": 1.43, "C2–H3": 1.09, "C2–C4": 1.44, "C4–H5": 1.1, "C4–C6": 1.8, "C6–O7": 1.17}, "bader_charge_e": -0.5, "bader_charges_e": {"C1": -0.33, "C2": -0.04, "H3": 0.09, "C4": -0.19, "H5": 0.08, "C6": 0.96, "O7": -1.08}, "work_function_eV": {"clean": 5.43, "with_it": 5.13}, "d_band_centre_of_the_bonded_atoms_when_clean_eV": -1.77, "largest_move_of_a_slab_atom_Å": 0.28, "wavenumbers_cm-1": "464i 56 113 238 304 360 387 417 468 491 516 656 806 889 1032 1128 1178 1286 1867 3019 3042", "structure_Å": "C1 0.00 0.00 1.23; C2 -0.88 -0.67 2.14; H3 -1.43 -0.15 2.92; C4 -1.11 -2.07 1.90; H5 -1.89 -2.56 2.48; C6 0.32 -3.16 2.08; O7 0.81 -3.41 3.11; Rh(s) -1.58 -0.80 0.10; Rh(s) 1.30 -0.81 0.04; Rh(s) -0.13 1.60 0.11; Rh(s) -0.14 -3.16 0.27"}}, "run_times": ["a search for a fragment's poses with the learned potential PET-MAD (71 atoms): 249 s on 16 vCPUs (AMD EPYC).", "a search for a step's saddles with the learned potential PET-MAD (71 atoms): 664 s on 16 vCPUs (AMD EPYC).", "rev-vdW-DF2 search for a saddle and its ends in our DFT code, with the learned potential PET-MAD choosing the steps, 2 runs (71 atoms): 404 to 588 s each on 16 vCPUs (AMD EPYC).", "rev-vdW-DF2 relaxation of a slab in our DFT code (64 atoms): 27 s on 16 vCPUs (AMD EPYC).", "rev-vdW-DF2 single point on a slab in our DFT code, with a search for lower electronic states, 3 runs (64 to 71 atoms): 21 to 283 s each on 16 vCPUs (AMD EPYC).", "r²SCAN+rVV10 single point on a slab in our DFT code, with a search for lower electronic states, 2 runs (64 to 71 atoms): 103 to 128 s each on 16 vCPUs (AMD EPYC).", "optB88-vdW single point on a slab in our DFT code, with a search for lower electronic states, 2 runs (64 to 71 atoms): 43 to 51 s each on 16 vCPUs (AMD EPYC).", "RPBE single point on a slab in our DFT code, with a search for lower electronic states, 2 runs (64 to 71 atoms): 26 to 32 s each on 16 vCPUs (AMD EPYC).", "searches for saddles and their ends with a learned potential, and not DFT (71 atoms): 21 s on one shared H100.", "rev-vdW-DF2 force constants of an adsorbate by finite differences in our DFT code, 2 runs (71 atoms): 243 to 281 s each on 16 vCPUs (AMD EPYC)."]}